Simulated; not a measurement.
{"formula": "AgPdPt2O6", "space_group": "Cmmm", "property": "optical response and colour of a metal", "method": {"name": "r²SCAN", "program": "dft", "known_error": "In our tests on 21 metals, its reflectance near 633 nm missed the measured one by 4 percentage points in the median, but by 19 to 28 in copper, TiN and AuAl₂, and in an earlier test by 38 in VN."}, "notes": ["The spectrum is that of independent particles, without local fields or spin–orbit coupling. The free electrons' damping isn't calculated, but taken as 0.1 eV. The transitions between bands are smeared by 0.1 eV, and their lifetimes, which would smooth peaks and dips, are left out.", "A reflectance is a flat surface's at normal incidence, and the colour is that of its mirror reflection in daylight. They and ε are means over polarisations. The film is free-standing and has that mean ε, and the sunlight is AM1.5G. The sphere is far smaller than the wavelength, and a value for a range is a mean over photon energy. The dip is the lowest clear local minimum from 390 to 750 nm, and its place is only rough.", "These are the figures of the magnetic order that is given, and can change much with that order. The plasma energy and colour can be far off if the moments are false.", "The lowest plasmon is taken as the first energy at which ε₁ rises through zero with an ε₂ under 2, or under 5 if that zero is sharp. The strongest peak of energy loss can lie far higher. Over 8 eV ε₁ often grazes zero, so the plasmon can be many eV wide, and another zero could have counted. Its energy hasn't been tested against measurement.", "The remaining notes are on the crystal's structure and ground state.", "Without a U, r²SCAN can turn an insulating oxide or halide with moments into a metal.", "r²SCAN can give a metal moments that are too large, or that the real one lacks, and can choose the wrong order."], "caution": "The crystal's structure or ground state is in some doubt; see the notes after the results.", "values": {"unscreened_plasma_energy_of_free_electrons_eV": 1.91, "least_unscreened_plasma_energy_over_polarisations_eV": 1.73, "polarisation_of_plasmon_and_onset": "along c", "lowest_plasmon_eV": 8.74, "interband_onset_eV": 0.41, "reflectance_percent": {"450 nm": 36, "550 nm": 35, "633 nm": 38, "650 nm": 37}, "permittivity_at_633_nm": {"ε1": 13, "ε2": 9.3}, "dip_in_reflectance": {"wavelength_nm": 420, "reflectance_percent": 32}, "interband_ε2": {"0.5 eV": 4.3, "0.75 eV": 5.4, "1 eV": 2.7, "1.25 eV": 2.4, "1.5 eV": 1.6, "2 eV": 9.9, "3 eV": 8.3, "5 eV": 4.7}, "colour_CIELAB": {"L*": 66, "a*": 0, "b*": 0, "C*": 0}, "sunlight_absorbed_by_an_opaque_piece_percent": 68, "daylight_through_a_10_nm_film_percent": 41, "width_of_hyperbolic_range_eV": 0.0, "absorption_of_a_small_sphere_in_water_um2_per_um3": {"400 to 700 nm": 10, "700 to 1350 nm": 2.2}, "mean_interband_ε2_from_800_to_2500_nm": 3.4}, "structure": {"cell": {"a": 7.227, "b": 10.328, "c": 3.122}, "sites": [["Ag", "2a", 0, 0, 0], ["Pd", "2b", 0.5, 0, 0], ["Pt", "4f", 0.25, 0.25, 0.5], ["O", "4j", 0, 0.1638, 0.5], ["O", "8p", 0.2022, 0.369, 0]], "relaxed_in": "r²SCAN", "starting_structure": "a calculated one from the Open Quantum Materials Database"}, "ground_state": {"method": "r²SCAN", "program": "dft", "energy_above_hull_meV_per_atom": 0, "magnetic_order": "ferromagnetic", "kind_of_order_is_decided_in_this_method": false}, "notes_on_the_results": {"notes": ["The free electrons' plasma energy is 1.91 eV (1.7 along a, 1.7 along b and 2.2 along c). The plasmon is given for light polarised along c, where the crystal conducts best. That polarisation's ε₁ first rises through zero at 0.64 eV, but with an ε₂ of 4.4 that is too damped to count as a plasmon. With such a loss a zero counts only if its width is under a fifth of its energy, and this one's width is 0.26 eV, which depends on the assumed damping. The lowest zero that is sharp, or has little loss, is the plasmon at 8.74 eV. By axis, the lowest plasmons are: 7.06 eV (a zero at 0.44 eV is too damped) along a, none under 8 eV (a zero at 0.40 eV is too damped) along b and none under 8 eV (a zero at 0.64 eV is too damped) along c.", "Up to 8 eV, the mean ε₂ of the transitions between bands has 5 peaks, of which the lowest in energy and the most prominent are 5.8 at 0.7 eV, 11 at 2.6 eV, 11 at 3.6 eV and 6.5 at 6.1 eV. For light polarised along c, the ε₂ of the transitions between bands first reaches 1 at 0.41 eV. A clear window, in which it stays under 1 just above the plasmon, is looked for only where the plasmon lies under 5 eV.", "At 633 nm, depending on the polarisation, it reflects 32% along a, 42% along b and 40% along c, a contrast of 9 points by the unrounded values.", "Between 0.5 and 5 eV, a small sphere of it in water absorbs with its most prominent peak at 0.58 eV, where its cross-section for each volume is 6.2 μm² per μm³ and ε is −2.2 + 4.8i for the polarisation that absorbs most. By 5 eV that cross-section has risen further, to 52. The sphere's plasmon needs ε₁ near −3.5 and a small ε₂.", "From 6.14 eV to 7.27 eV, ε₁ is negative for one polarisation and positive for another, and that is the widest of several such stretches. But to count as hyperbolic it has to be larger in size than ε₂ in both, and no such range is 0.05 eV wide. Within that stretch it comes nearest at 7.00 eV, where ε is −0.26 + 3.0i along a, 3.1 + 4.0i along b and −1.4 + 4.7i along c.", "The remaining notes are on the crystal's structure and ground state.", "The magnetic order is undecided, since the lowest states are too close to rank with confidence."]}, "run_times": {"this_property": ["r²SCAN single point with independent-particle optics (10 atoms, 768 k-points, 192-point k-mesh for the optics, 109 bands, k·p interpolation between the k-points, spin-polarised): 39 s on 16 vCPUs (AMD EPYC)."]}}